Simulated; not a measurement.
{"formula": "NaPb2GaI6", "space_group": "R3", "property": "relaxed structure and formation energy", "method": {"name": "r²SCAN+rVV10", "program": "dft"}, "notes": ["A learned potential took the relaxation's first steps, and DFT finished it. No distortion of lower symmetry was looked for, except any that an order of spins or orbitals brings, so the crystal may be unstable against one.", "The values with spin–orbit coupling rest on a further run, with no atom moved. All the others leave it out. In our tests on four compounds of Pb, formation energies lay 0.12 eV per atom below measured enthalpies on average without the coupling, and 0.03 below with it.", "The hull is built from a list of measured and predicted phases of these elements, in the same method. Most of those were relaxed by a learned potential and then loosely by DFT, which in a few left the potential's cell as it was.", "Without spin–orbit coupling, which lowers free atoms of Tl, Pb, Bi and Po, the cohesive energy is too high.", "A label such as Pb1 counts that element's sites, in the structure's order.", "The formation energy is relative to bcc Na, fcc Pb, α-Ga and solid I₂.", "Our list of phases has no other structure of this formula, so none was compared.", "Without spin–orbit coupling, the gap in r²SCAN+rVV10 of a halide of Tl or Pb is typically about 10% too narrow.", "With spin–orbit coupling a gap in r²SCAN+rVV10 is usually too narrow, so it needn't be nearer the real one than the gap without."], "structure": {"cell": {"a": 7.955, "c": 22.264}, "sites": [["Na", "3a", 0, 0, 0], ["Pb", "3a", 0, 0, 0.1838], ["Pb", "3a", 0, 0, 0.6821], ["Ga", "3a", 0, 0, 0.4989], ["I", "9b", 0.0085, 0.347, 0.259], ["I", "9b", 0.0177, 0.6665, 0.7572]], "relaxed_in": "r²SCAN+rVV10", "before_relaxation": {"source": "a calculated one from the Alexandria database", "space_group": "R3", "cell": {"a": 8.18, "c": 22.381}, "sites": [["Na", "3a", 0, 0, 0], ["Pb", "3a", 0, 0, 0.1883], ["Pb", "3a", 0, 0, 0.6883], ["Ga", "3a", 0, 0, 0.5011], ["I", "9b", 0.0215, 0.3536, 0.2633], ["I", "9b", 0.0289, 0.6732, 0.7619]]}}, "values": {"formation_energy_eV_per_atom": -0.751, "energy_above_hull_meV_per_atom": 64, "cohesive_energy_eV_per_atom": 2.66, "band_gap_eV": 2.07, "gap_is_direct": false, "least_direct_gap_eV": 2.4, "density_g_per_cm3": 5.18, "volume_Å3_per_atom": 40.67, "magnetic_order": "none", "formation_energy_with_spin_orbit_eV_per_atom": -0.694, "band_gap_with_spin_orbit_eV": 1.19, "least_direct_gap_with_spin_orbit_eV": 1.47, "dimensions_of_bonding": 3, "is_polar": true, "nearest_neighbours_Å": {"Na–I": 3.14, "Ga–I": 3.2, "Pb–I": 3.2}, "neighbours": {"Na": "6 I (3 at 3.14 and 3 at 3.22 Å) [NaI₆ octahedron, angles 85 to 95°]", "Pb1": "6 I (3 at 3.20 and 3 at 3.26 Å) [PbI₆ octahedron, angles 84 to 95°]", "Pb2": "6 I (3 at 3.20 and 3 at 3.25 Å) [PbI₆ octahedron, angles 86 to 95°]", "Ga": "6 I (3 at 3.20 and 3 at 3.30 Å) [GaI₆ octahedron, angles 85 to 95°]", "I1": "1 Na at 3.14 Å, 2 Pb at 3.20 and 3.25 Å and 1 Ga at 3.30 Å", "I2": "1 Ga at 3.20 Å, 2 Pb at 3.20 and 3.26 Å and 1 Na at 3.22 Å"}, "lowest_mixture_of_other_formulas": [{"formula": "PbI2", "space_group": "P6_3mc", "share_of_atoms": 0.525, "formation_energy_eV_per_atom": -0.732, "structure_is_from": "the Materials Project"}, {"formula": "PbGa2I6", "space_group": "R3", "share_of_atoms": 0.225, "formation_energy_eV_per_atom": -0.604, "structure_is_from": "Alexandria"}, {"formula": "NaI", "space_group": "Fm-3m", "share_of_atoms": 0.2, "formation_energy_eV_per_atom": -1.472, "structure_is_from": "the Materials Project"}, {"formula": "Ga", "share_of_atoms": 0.05}], "energy_above_that_mixture_meV_per_atom": 64}, "notes_on_the_results": {"notes": ["Through its 6 I, Na shares a face with 1 Pb, edges with 3 Pb, and corners with 3 Pb and 6 Ga. Through its 6 I, Pb1 shares a face with 1 Na, edges with 3 Ga, and corners with 3 Na and 6 Pb (Pb–I–Pb 131 to 133°). Through its 6 I, Pb2 shares a face with 1 Ga, edges with 3 Na, and corners with 6 Pb (Pb–I–Pb 131 to 133°) and 3 Ga. Through its 6 I, Ga shares a face with 1 Pb, edges with 3 Pb, and corners with 6 Na and 3 Pb.", "No moments survive from a start with parallel spins.", "The band gap is indirect, from the zone-boundary point k = (0, 0, 1.5) to the zone-boundary point k = (0, 0.5, 1). The least direct gap lies at the zone-boundary point k = (0, 0.5, 1). Here k is in the reciprocal axes of the conventional cell."], "on_the_method": {"known_error": "On compounds with a large volume per atom in our tests, it missed measured formation enthalpies by 0.06 eV per atom and volumes by 1.7% on average. Its competing phases and elements may have used any of our builds. Put on one zero, their energies agreed within 0.13 meV per atom in nine of ten, but about one magnetic run in fifty ended in another state."}}, "run_times": {"relaxation_and_ground_state": ["The learned potential PET-MAD, first guess at the structure, which DFT may not use (10 atoms): 17 s on 4 vCPUs (AMD EPYC).", "r²SCAN+rVV10 single point, 2 runs (10 atoms): 23 s (16 k-points) and 29 s (25 k-points, spin-polarised) on 4 vCPUs (Intel Xeon).", "r²SCAN+rVV10 relaxation (10 atoms, 25 k-points, 7 steps): 29 s on 4 vCPUs (Intel Xeon).", "r²SCAN+rVV10 relaxation (10 atoms, 100 k-points, 2 steps): 11 s on 16 vCPUs (Intel Xeon).", "r²SCAN+rVV10 single point with band energies, 2 runs (10 atoms, 25 k-points): 13 s (bands at 41 k-points) and 14 s (bands at 52 k-points) on 16 vCPUs (Intel Xeon).", "r²SCAN+rVV10 single point with band energies (10 atoms, 25 k-points, bands at 9 k-points): 30 s on 4 vCPUs (Intel Xeon).", "r²SCAN+rVV10+SOC single point with band energies, 2 runs (10 atoms, 16 k-points): 16 s (with a search for the band edges over many further k-points) and 25 s (bands at 9 k-points) on 16 vCPUs (Intel Xeon).", "Together these used 30 vCPU-minutes."]}}